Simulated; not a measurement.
{"formula": "BaSr2Ti2O7", "space_group": "I4/mmm", "property": "Seebeck coefficient against doping and temperature", "of": {"carriers": "holes"}, "method": {"name": "Boltzmann equation at a constant relaxation time, on HSE06's bands with spin–orbit coupling, as our own script fitted them to its levels and r²SCAN's", "program": "The DFT code and BoltzTraP2 26.3.1", "known_error": "In our only tests with gaps over 1 eV in r²SCAN, on three oxides and TiCoSb, whose gaps reach 2.2 eV, it fell short of all 14 measured coefficients, typically by a third. Our checks add no k-points between the lines that a note describes, so a value can occasionally be off by several times what they show, above all where many bands cross near an edge, as in a supercell."}, "notes": ["Each mass is that of one parabolic band with as many holes and the same conductivity or Seebeck coefficient.", "The values without an axis are for grains of all orientations side by side.", "While one sign of carrier conducts, the coefficient depends on how the relaxation time changes with energy, and not on its length. The second set of values has scattering in proportion to the density of states, which in doped crystals missed measurements by more, nearly always falling short, and sometimes had the wrong sign.", "Doping only moves the Fermi level in the static crystal's bands, which is crude at 10²¹ per cm³. Phonon drag and polarons are left out, and whether the crystal can be so doped or so heated isn't calculated.", "The remaining notes are on the crystal's structure and ground state.", "The gap in r²SCAN is typically 20 to 30% too narrow, by our tests."], "caution": "Some of these results are doubtful; see the notes after them.", "structure": {"cell": {"a": 3.945, "c": 20.524}, "sites": [["Ba", "2a", 0, 0, 0], ["Sr", "4e", 0, 0, 0.1848], ["Ti", "4e", 0, 0, 0.3997], ["O", "2b", 0, 0, 0.5], ["O", "4e", 0, 0, 0.3057], ["O", "8g", 0, 0.5, 0.0999]], "relaxed_in": "r²SCAN", "starting_structure": "a calculated one, made by putting other elements into a structure from the Materials Project or the Crystallography Open Database and relaxing it with the learned potential PET-OMat"}, "values": {"net_doping_per_cm3": [1e+18, 1e+19, 1e+20, 1e+21], "seebeck_coefficient_microvolt_per_K": {"300 K": [617, 420, 230, 107], "600 K": [766, 568, 374, 206], "900 K": [842, 644, 447, 260]}, "seebeck_coefficient_with_scattering_by_density_of_states_microvolt_per_K": {"300 K": [550, 353, 160, 12], "600 K": [666, 468, 272, 105], "900 K": [747, 549, 352, 173]}, "seebeck_coefficient_by_axis_microvolt_per_K": {"a": {"300 K": [628, 430, 242, 125], "600 K": [787, 589, 394, 223], "900 K": [858, 659, 462, 272]}, "c": {"300 K": [null, null, 207, 60], "600 K": [709, 511, 315, 141], "900 K": [780, 582, 385, 199]}}, "conductivity_over_relaxation_time_1e18_per_ohm_m_s": {"300 K": [0.014, 0.14, 1.3, 8.0], "600 K": [0.0083, 0.082, 0.8, 6.8], "900 K": [0.0066, 0.066, 0.65, 6.1]}, "conductivity_over_relaxation_time_by_axis_1e18_per_ohm_m_s": {"a": {"300 K": [0.013, 0.13, 1.3, 8.7], "600 K": [0.0091, 0.091, 0.89, 8.1], "900 K": [0.0079, 0.079, 0.79, 7.6]}, "c": {"300 K": [null, null, 1.4, 6.5], "600 K": [0.0066, 0.065, 0.62, 4.4], "900 K": [0.0039, 0.039, 0.38, 3.2]}}, "fermi_level_below_the_valence_band_top_eV": {"300 K": [-0.13, -0.07, 0.0, 0.09], "600 K": [-0.33, -0.21, -0.09, 0.04], "900 K": [-0.56, -0.38, -0.2, -0.01]}, "conductivity_mass_in_electron_masses": {"300 K": [2.0, 2.0, 2.2, 3.5], "600 K": [3.4, 3.4, 3.5, 4.1], "900 K": [4.3, 4.3, 4.3, 4.6]}, "seebeck_mass_in_electron_masses": {"300 K": [2.6, 2.6, 2.7, 3.9], "600 K": [4.1, 4.1, 4.2, 5.0], "900 K": [5.0, 5.0, 5.0, 5.3]}, "highest_power_factor_over_relaxation_time_1e10_W_per_m_K2_s": {"300 K": 9.2, "600 K": 29, "900 K": 41}, "doping_at_that_power_factor_per_cm3": {"300 K": 1e+21, "600 K": 1e+21, "900 K": 1e+21}, "seebeck_coefficient_at_that_power_factor_microvolt_per_K": {"300 K": 107, "600 K": 206, "900 K": 260}, "gap_of_these_bands_eV": 3.34}, "ground_state": {"method": "r²SCAN", "program": "dft", "energy_above_hull_meV_per_atom": 3, "magnetic_order": "none"}, "notes_on_the_results": {"notes": ["The bands are r²SCAN's, corrected by a fit to HSE06's own levels at 44 k-points. Near the edges the fit misses a point that is left out of it by about 2 meV, on average.", "The bands have a gap of 3.34 eV, against a gap of 2.26 eV in r²SCAN with spin–orbit coupling.", "Within 0.3 eV of their top, the valence bands have maxima at the zone-boundary point k = (0.5, 0.5, 0) (2 valleys), at the zone-boundary point k = (0.5, 0.5, 0.5) (2 valleys, 0.08 eV lower), at Γ (one valley, 0.15 eV lower), at Γ (one valley, 0.20 eV lower) and further off at other points. Here k is in the reciprocal axes of the conventional cell. Valleys with a barrier of under 15 meV between them count as one. Where two bands cross, the interpolation can make the crossing look like a valley.", "The sums count the calculated bands' states within 1.2 eV of the band edges, with BoltzTraP2's limit on the Fermi function's argument (fd._FD_XMAX) set to 60. For the second set, our script finds the mean squared velocity at each energy in bins of 0.005 meV, on up to eight randomly shifted k-meshes.", "BoltzTraP2 interpolated the bands from 413 k-points that symmetry leaves distinct, and misses further points near the edges by about 1 meV. The crystal's lattice planes lie up to 10.3 Å apart, so each k-point near a band edge was put on a line of 16 across the zone, at right angles to those planes. As a check, the sums were repeated with lines of half as many, and with a Fourier series that is smoother from one line to the next, each time with other random shifts. That changes the given tables of Seebeck coefficients and conductivities by 5% or less, with a coefficient's size taken as at least 86 μV/K and at most 500. Any that it changes by over 5%, or doesn't give, is null, as is an axis's coefficient wherever its conductivity is. So is any mass or power factor that rests on one, or itself changes by over 10%, or whose best doping isn't settled.", "The highest power factor is sought among the dopings of 10¹⁷ to 10²¹ per cm³ that give the coefficient the carriers' own sign, and leave the Fermi level within 0.5 eV of the gap. At 300, 600 and 900 K it is still rising at one of those limits."]}, "run_times": {"this_property": ["r²SCAN+SOC single point with band energies, 3 runs (12 atoms, 64 k-points): from 12 s (bands at 35 k-points) to 23 s (bands at 92 k-points) on 16 vCPUs (Intel Xeon), summing to 50 s.", "r²SCAN+SOC single point with band energies (12 atoms, 64 k-points, bands at 6 k-points): 20 s on 4 vCPUs (Intel Xeon).", "Gaussian-process model of a hybrid's correction to the bands, 3 runs: 1 to 2 s each on 4 vCPUs (Intel Xeon), summing to 4 s.", "HSE06+SOC single point with band energies, 2 runs (12 atoms, 25 k-points, light settings): 37 s (bands at 21 k-points) and 88 s (bands at 17 k-points) on 16 vCPUs.", "r²SCAN+SOC single point with band energies, 3 runs (12 atoms, 64 k-points, bands at 97 k-points): 39 to 42 s each on 16 vCPUs (Intel Xeon), summing to 2.0 min.", "BoltzTraP2, band interpolation and Boltzmann transport, 3 runs (12 atoms, 12 bands): from 19 s to 25 s (both of those: 413 irreducible k-points) on 4 vCPUs (Intel Xeon), summing to 65 s.", "BoltzTraP2, band interpolation and search for valleys (12 atoms, 12 bands, 128 irreducible k-points): 4 s on 4 vCPUs (Intel Xeon).", "Together these used 85 vCPU-minutes."]}}